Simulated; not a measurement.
{"material": "amorphous Zr₉₄Al₆ oxide", "family": "amorphous high-κ oxides", "design": {"base": "Zr", "second": "Al", "second_percent": 6, "third": null, "third_percent": 0, "fourth": null, "fourth_percent": 0, "nitrogen": 0}, "nominal_atomic_percent": {"Al": 2.02, "O": 66.33, "Zr": 31.65}, "method": "The learned potential PET-MAD-S 1.6 cooled 6 melts of about 101 atoms (starting temperature 3600 to 3900 K) at 79 to 250 K/ps, with its pressure corrected to DFT's, to 45% of their starting temperature, and then to 300 K in a few ps. r²SCAN+rVV10 then relaxed each glass's atoms and volume at 0 K. Springs kept the hot anions from pairing. So fast a quench leaves more disorder than a real glass has, and the composition may really crystallise or unmix. VASP then calculated the cells in r²SCAN+rVV10 at one k-point, without spin. A cell counts as relaxed if no force is over 0.15 eV/Å. A learned potential proposes how the ions follow a strain or a field, and directions in which it slides are pinned. That can leave one cell's modulus a fifth too high. The moduli are Voigt's averages, an upper bound. Neighbours are counted within 1.32 times the cation's usual distance to its three nearest anions, and their means are over the cations. The mean bond length averages each kind of bond's median. The formation energy is from the elements' crystals and molecules, whose runs had their own cutoff and k-meshes, with no correction. The electrons' responses are plain r²SCAN's. The spectrum is of independent electrons on a finer mesh, with the empty bands raised by HSE06's shift. Tauc's line is fitted where α is 30,000 to 200,000 per cm, and no gap is given where it ends well below the cells' lowest transitions. The index is at 633 nm, from ε∞ in a finite field, with that spectrum's dispersion.", "check_against_measurements": {"summary": "Against measurements on dense films and bulk glasses of oxides and oxynitrides, this method's mean error, and its root-mean-square error in a change, were: density 1% low and 5% (45 cases); Young's modulus 18% low and 21% (29 cases); index 1% high and 3% (34 cases); dielectric constant κ 3% low and 37% (76 cases); Tauc gap 13% low and 23% (31 cases, and 1 with no value). Over amorphous materials of all sorts, they were 1% high and 2% for 50 bond lengths, and 1% high and 13% for 53 coordination numbers. No formation energy or thermal conductivity was compared.", "properties": {"density": {"bar": "met", "least_change_taken_as_resolved": "12%"}, "Young's modulus": {"bar": "missed, with an error in a change of 21% (23% among films), against a bar of 11% and 64% for predicting no change", "least_change_taken_as_resolved": "26%"}, "refractive index": {"bar": "missed, with an error in a change of 4.1% among films, against a bar of 3.5% and 19% for predicting no change", "least_change_taken_as_resolved": "7%"}, "dielectric constant κ": {"bar": "missed, with an error in a change of 37% (45% among films), against a bar of 15% and 90% for predicting no change", "least_change_taken_as_resolved": "57%"}, "Tauc gap": {"bar": "missed, with an error in a change of 23%, against a bar of 9% and 39% for predicting no change", "least_change_taken_as_resolved": "26%"}, "mean bond length": {"bar": "missed, with an error in a change of 2.7% among films, against a bar of 2% and 22% for predicting no change", "least_change_taken_as_resolved": "4%"}, "mean coordination number": {"bar": "missed, with an error in a change of 13% (15% among films), against a bar of 10% and 69% for predicting no change", "least_change_taken_as_resolved": "17%"}}}, "known_limit": "In the comparison with measurements, five of nine films with much La or Zr had a calculated κ of 1.6 to 1.8 times the measured one, though two of LaLuO₃ had a third too little. So a rise in κ that comes from adding either may not be real.", "density_g_per_cm3": {"mean": 5.402, "standard_error": 0.019, "cells": 6}, "youngs_modulus_gpa": {"mean": 142.634, "standard_error": 4.706, "cells": 6}, "refractive_index": {"mean": 2.177, "standard_error": 0.005, "cells": 4}, "static_dielectric_constant": {"mean": 23.427, "standard_error": 0.357, "cells": 4}, "tauc_gap_ev": {"mean": 5.107, "standard_error": 0.065, "cells": 4}, "mean_coordination": {"mean": 6.471, "standard_error": 0.045, "cells": 6}, "mean_bond_length_angstrom": {"mean": 2.12, "standard_error": 0.001, "cells": 6}, "formation_energy_ev_per_atom": {"mean": -3.642, "standard_error": 0.003, "cells": 6}, "reuss_lower_bound_on_youngs_modulus_gpa": 125.646, "neighbours": {"Al": {"O": {"number": 4.5, "median_distance_angstrom": 1.803}}, "O": {"Al": {"number": 0.134, "median_distance_angstrom": 1.803}, "Zr": {"number": 3.149, "median_distance_angstrom": 2.133}}, "Zr": {"O": {"number": 6.594, "median_distance_angstrom": 2.133}}}, "spectrum": {"note": "Near and below the gap it includes the defect states that so fast a quench leaves.", "photon_energy_ev": [4.1, 4.6, 5.1, 5.6, 6.1, 6.6, 7.1, 7.6, 8.1], "epsilon_2": [0.0, 0.0, 0.044, 0.479, 1.771, 3.635, 5.094, 5.812, 5.9]}, "notes_on_the_results": {"remarks": ["1 of the 6 melts showed Bragg peaks at first, and ended amorphous only when cooled again, faster.", "HSE06's highest filled and lowest empty levels at Γ, which may be a defect's, lie 4.67, 5.05, 5.04, 5.21 eV apart in the cells. It puts the six levels on each side of the gap 1.13 eV further apart, on average, than r²SCAN does.", "Tauc's line is fitted to the cells' mean r²SCAN spectrum of independent electrons, raised by that much, where α is 30,000 to 200,000 cm⁻¹. α first reaches 10,000 cm⁻¹ at 5.25 eV and 100,000 cm⁻¹ at 5.85 eV.", "The cells' own indices are 2.191, 2.176, 2.167, 2.173, and those cells' mean density is 5.412 g/cm³."]}, "run_times": ["melt and quench on the learned potential PET-MAD-S 1.6 (with VASP's single points, to correct its pressure), 6 runs (101 atoms): 6,839 to 9,248 s each on 4 vCPUs (AMD EPYC).", "r²SCAN+rVV10 relaxation in VASP, 6 runs (101 atoms): 237 to 655 s each on 16 vCPUs (AMD EPYC, Intel Xeon).", "r²SCAN response to a field in VASP, 4 runs (101 atoms): 1,654 to 2,679 s each on 16 vCPUs (AMD EPYC).", "r²SCAN+rVV10 force constants in VASP, 4 runs (101 atoms): 460 to 830 s each on 16 vCPUs (AMD EPYC, Intel Xeon).", "r²SCAN+rVV10 elastic constants in VASP, 6 runs (101 atoms): 687 to 1,249 s each on 16 vCPUs (AMD EPYC, Intel Xeon).", "HSE06 levels in VASP, 4 runs (101 atoms): 186 to 289 s each on 16 vCPUs (AMD EPYC, Intel Xeon).", "r²SCAN optical spectrum in VASP, 4 runs (101 atoms): 862 to 1,327 s each on 16 vCPUs (AMD EPYC)."]}